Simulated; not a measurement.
{"formula": "MgNi2TeO6", "space_group": "P2_1/c", "property": "orbital make-up of the electronic states", "method": {"name": "r²SCAN+U (U = 2.4 eV on Ni), with Löwdin's projections of the states", "program": "our DFT code", "known_error": "In our tests on eleven compounds of Cr to Ni, VASP's U, which acts on other orbitals than our DFT code's, gave the d states 1 to 9 points more of the valence edge, in one made the lowest empty state another band's, and moved the d states' centre up by up to 0.4 eV and the anion's p down by up to 0.6 in the five where those were compared, while another choice of orbitals often changes a share by 10 to 60% of itself."}, "notes": ["Our DFT code projects the states on free atoms' orbitals, made orthogonal by Löwdin's method, and our own script averages over energy, so counts and shares are approximate.", "A shell's centre is the mean energy of the middle 80% of its filled states, over all its element's atoms, and its marks are the means around their 10% and 90% points. Its count includes its share of the bonds, so a formally empty shell has one too.", "What a shell has below the lowest energy that is counted, as in the 2s bands of N, O and F, is left out, so its count can be short.", "Energies are from the valence-band top, and states are counted down to −12 eV, or −17 for Te 5s. A shell may have gaps between its marks, so its centre is a mean and needn't be a level. Weight in a distant band can pull a mark far out, and the centre too.", "The U lowers the filled states of the shell that it acts on and raises the empty ones, so these figures depend on its size.", "The shares of the highest filled and the lowest empty state are means over any states that are degenerate with them. Those within 0.3 eV can differ, since a flatter band nearby can outweigh that state.", "These states are calculated without spin–orbit coupling, which would split Te 5p.", "The remaining notes are on the crystal's structure and ground state.", "In our tests on oxides of divalent Mn or Ni, the gap in r²SCAN with a U was mostly too narrow, by up to 1.8 eV.", "r²SCAN+U can choose the wrong magnetic order, or give one to a crystal that really has none."], "caution": "Some of these results are doubtful; see the notes after them.", "values": {"filled_shells": {"Ni 3d": {"electrons_per_atom": 8.2, "centre_eV": -2.51, "lower_mark_eV": -4.9, "upper_mark_eV": -0.7}, "Te 5s": {"electrons_per_atom": 0.7, "centre_eV": -9.67, "lower_mark_eV": -9.9, "upper_mark_eV": -7.6}, "Te 5p": {"electrons_per_atom": 1.2, "centre_eV": -5.7, "lower_mark_eV": -6.5, "upper_mark_eV": -3.0}, "O 2p": {"electrons_per_atom": 5.2, "centre_eV": -2.83, "lower_mark_eV": -6.0, "upper_mark_eV": -0.6}}, "shares_within_0.3_eV_of_the_valence_band_top_percent": {"O 2p": 71, "Ni 3d": 27, "the rest": 2}, "shares_within_0.3_eV_of_the_conduction_band_bottom_percent": {"O 2p": 25, "Te 5s": 19, "Ni 3d": 3, "the rest": 52}, "shares_of_the_highest_filled_state_percent": {"O 2p": 70, "Ni 3d": 28, "the rest": 2}, "shares_of_the_lowest_empty_state_percent": {"O 2p": 21, "Te 5s": 19, "Ni 3d": 2, "the rest": 59}}, "structure": {"cell": {"a": 5.149, "b": 5.248, "c": 9.221, "beta": 123.11}, "sites": [["Mg", "2a", 0, 0, 0], ["Ni", "4e", 0.2022, 0.0445, 0.7055], ["Te", "2d", 0.5, 0, 0.5], ["O", "4e", 0.1476, 0.1799, 0.4672], ["O", "4e", 0.2185, 0.7115, 0.3947], ["O", "4e", 0.4111, 0.1039, 0.277]], "relaxed_in": "r²SCAN+U (U = 2.4 eV on Ni)", "starting_structure": "a calculated one from the Alexandria database"}, "ground_state": {"method": "r²SCAN+U", "program": "our DFT code", "energy_above_hull_meV_per_atom": 68, "magnetic_order": "antiferromagnetic"}, "notes_on_the_results": {"notes": ["The rest of the states lies in shells that aren't named, such as most elements' outer s, or in no orbital, as between the atoms. At the conduction-band bottom it is so large that the named shells are a poor description. Most metals' empty p shells aren't projected on, so their neighbours' counts and shares take in part of that weight.", "The remaining notes are on the crystal's structure and ground state.", "The crystal lies 68 meV per atom above another structure of this formula, one from our own calculations in space group R3."]}, "run_times": {"this_property": ["Our DFT code, r²SCAN+U single point with density of states (20 atoms, 100 k-points, 847-point k-mesh for the density of states, spin-polarised): 2.8 min on 16 vCPUs (AMD EPYC)."]}}